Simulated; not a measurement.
{"formula": "Ba2NiMoO6", "space_group": "Fm-3m", "property": "barrier to an atom's migration", "of": {"atom": "O", "mechanism": "interstitial", "path": "the easiest that leads in all three directions"}, "method": {"name": "r²SCAN+U (U = 2.4 eV on Ni and 2.7 eV on Mo) in a supercell, on paths from nudged elastic bands in the learned potential PET-OMat", "program": "The DFT code, with UPET 0.3.1 and ASE 3.30 for the paths", "known_error": "For insulators' own interstitials we have compared only four barriers with measurements, and plain r²SCAN was 0.2 to 0.4 eV too low for F in three fluorites, and 0.06 for Ag in AgBr; the highest of those barriers is about 1.0 eV; none of those tests was on a magnet."}, "notes": ["The barrier is the least energy, above the lowest form of one isolated interstitial, at which the hops that were found join into one network in three directions. The energy to make the interstitial, its binding to other defects, and zero-point motion are left out.", "The supercell has 80 atoms and repeats every 11.4 Å, with the crystal's lattice held. The supercell is neutral, but its interstitial may pass charge to the crystal's bands, and a real one may be charged.", "The potential's own figures, the hops' lengths and the size corrections come from structures that the learned potential PET-OMat relaxed and DFT didn't. The potential was trained on PBE.", "Each energy has its own size correction, for the strain between the defect and its periodic copies, which the potential finds in a cell of 320 atoms.", "The search follows a limited number of forms and hops, and can miss a lower path.", "Fixed settings of the search for hops, unless a run says otherwise: BFGS relaxes the defect's forms to 0.015 eV/Å or for 150 steps, whichever comes first. Each hop is first relaxed halfway along, in up to 5 of the roomiest ways past the atoms in between. Only hops that may bear on a barrier, and a few more, get a band, by one of those ways. Another way gets one only if its middle lies below that band's top, so a lower way can be missed. A band starts with 5 to 9 images between its ends, and has springs of 1 eV/Å² and the improved tangent. FIRE moves it to 0.3 eV/Å or for 25 steps, and then, with its top image climbing and looser limits for the others, to 0.04 eV/Å or for 80 steps. A band that passes a resting place is split there. A top image that hasn't settled is then moved on its own, by BFGS. A hop is given up if its ends relax to other places, if over 0.12 eV/Å is left on its top image, or if an atom jumps over 2.2 Å between images. In a larger cell BFGS relaxes each form and saddle to 0.01 eV/Å or for 110 steps, with a saddle kept from moving along its unstable mode, or along its band if none is found. It counts as lost there if its fastest atom's distance to one of its 4 nearest neighbours changes by over 0.3 Å. Any band still running 120 minutes into the search is stopped, and so is any relaxation at 180 minutes.", "Fixed settings of the denser bands in PET-OMat: up to 12 hops that still have no saddle, and may decide the easiest path or the barrier that was asked for, get such bands from two starts, and keep the lower. Those have 7 to 35 images between their ends, whatever number the run has set, and springs of 5 eV/Å². FIRE moves them whole for up to 250 steps, and only then do their top images climb, by BFGS. They are given up 220 minutes into the search, and in this potential the search's other two limits on time are 180 minutes longer than usual.", "Fixed settings of DFT's correction of a hop: it takes up to 10 quasi-Newton steps, which start from the potential's force constants and move no atom over 0.2 Å. They end once the next is predicted to change the energy by under 0.02 eV, or 0.06 after the last that is allowed, and that change is added. A saddle whose first forces reach 0.15 eV/Å (rms) is also tested by a step off it, if any step is left.", "The remaining notes are on the crystal's structure and ground state.", "In our tests on oxides of divalent Mn or Ni, the gap in r²SCAN with a U was mostly too narrow, by up to 1.8 eV.", "r²SCAN+U can choose the wrong magnetic order, or give one to a crystal that really has none."], "caution": "Some of these results are doubtful; see the notes after them.", "structure": {"cell": {"a": 8.068}, "sites": [["Ba", "8c", 0.25, 0.25, 0.25], ["Ni", "4a", 0, 0, 0], ["Mo", "4b", 0.5, 0.5, 0.5], ["O", "24e", 0.2613, 0, 0]], "relaxed_in": "r²SCAN+U (U = 2.4 eV on Ni and 2.7 eV on Mo)", "starting_structure": "a measured one from the Crystallography Open Database"}, "values": {"barrier_in_all_three_directions_eV": 1.11, "hops_calculated_in_DFT": [{"between": "form A and form B", "atoms_move_in_step": false, "atoms_move_by_Å": [2.7, 2.07], "saddle_above_the_lowest_form_eV": 1.11}, {"between": "form A and form A", "length_Å": 2.78, "saddle_above_the_lowest_form_eV": 1.11}, {"between": "form A and form B", "atoms_move_in_step": false, "atoms_move_by_Å": [2.27, 2.07], "saddle_above_the_lowest_form_eV": 1.19}, {"between": "form A and form B", "length_Å": 3.08, "saddle_above_the_lowest_form_eV": 1.2}, {"between": "form A and form A", "length_Å": 3.26, "saddle_above_the_lowest_form_eV": 1.2}, {"between": "form A and form A", "length_Å": 3.26, "saddle_above_the_lowest_form_eV": 1.21}, {"between": "form A and form B", "length_Å": 2.27, "direction": "along ⟨110⟩", "saddle_above_the_lowest_form_eV": 1.26}, {"between": "form A and form A", "length_Å": 3.26, "saddle_above_the_lowest_form_eV": 1.26}, {"between": "form A and form B", "length_Å": 3.08, "saddle_above_the_lowest_form_eV": 1.26}], "energy_above_the_lowest_form_eV": {"form A": 0.0, "form B": 0.02}, "neighbours_of_the_atom_that_moves_farthest": {"at_the_limiting_saddle": "1 Ni at 1.88 Å, 2 Ba at 2.49 Å and 2 O at 1.76 to 1.84 Å", "nearest_other_atom_there": "O at 2.72 Å", "nearest_Ni_there_had_they_not_moved": "1.60 Å", "nearest_Ni_when_it_is_on_its_lattice_site": "1 at 2.11 Å"}, "size_correction_in_the_barrier_eV": 0.01, "by_the_learned_potential_alone": {"barrier_in_all_three_directions_eV": 0.97, "energies_along_the_limiting_hop_without_size_correction_eV": [0.01, 0.03, 0.12, 0.53, 0.62, 0.13, 0.03, 0.01, 0.07, 0.2, 0.26, 0.14, 0.03, 0.04, 0.16, 0.24, 0.14, 0.03, 0.05, 0.22, 0.79, 0.97, 0.45, 0.18, 0.04, 0.03, 0.14, 0.25, 0.19, 0.06, 0.01], "limiting_hop_bows_by_Å": 0.7}}, "ground_state": {"method": "r²SCAN+U", "program": "dft", "energy_above_hull_meV_per_atom": 0, "magnetic_order": "antiferromagnetic"}, "notes_on_the_results": {"notes": ["As the potential relaxes it, without DFT, the interstitial can rest in several forms. Form A is at (0.00, 0.08, 0.30), with 1 Mo at 1.99 Å and 1 O at 1.43 Å. Form B, which is 0.01 eV higher, is at (0.00, 0.30, 0.44), with 1 Ni at 1.90 Å and 1 O at 1.43 Å.", "For the lowest interstitial and the other form, DFT's energy is that of a structure which the potential relaxed and DFT didn't, since DFT's forces on it were already small. The path also needs 1 other kind of hop, with a lower saddle, which this calculation left to the potential. As the potential relaxes it, form B has equivalent places 0.7 Å apart, which the search counts as one. No saddle was sought for the step between them, so if the path needs that step, the barrier may be higher.", "In the potential, and before any correction for the cell's size, the limiting hop has a resting place on the way, 0.96 eV below the saddle.", "The supercell's net moment is 0.0 μB with the interstitial at rest, and 0.0 at the saddle. Each was started from one pattern of spins, and other states of the spins or orbitals, which weren't searched, could shift the barrier.", "On the potential's interstitial and saddle, r²SCAN+U found forces of 0.08 eV/Å (rms). Relaxing the saddle in r²SCAN+U moved atoms by up to 0.05 Å. That took 2 steps for the saddle.", "Of 28 candidate hops, the potential has a finished band for 21. The search dropped 6 of the 28 beforehand, for lying over about 5 eV halfway or for sliding to another resting place. With no correction for the cell's size, it has the limiting hop's top at 0.97 eV. The lowest hops that this calculation left to the potential are one from form A to form B, of 0.73 Å, with its top at 0.26 eV; one from form B to form B, of 0.71 Å along ⟨110⟩, at 0.37 eV; one from form A to form A, of 0.73 Å, at 0.37 eV. Those with no finished band include one from form A to form B, of 0.73 Å, whose roughly relaxed middle lies at 0.01 eV.", "The easiest path takes 1.11 eV, by a calculation that rests partly on structures which only the potential relaxed.", "For such a defect a potential can be much farther from DFT than for a simple ion in a salt. To the potential this lattice is squeezed, with a mean pressure of 4.5 GPa, which can shift its own values. PET-OMat learned the oxides and fluorides of Mo and Ni with a Hubbard U. PET-OMat takes no spins as input, and learned mostly from parallel ones.", "In the supercell the potential has 0.96 eV for the saddle that limits its own easiest path, and on the same structures, with no atom moved, a second potential, MACE-MPA-0, has 1.02 eV."]}, "run_times": {"this_property": ["The learned potential PET-OMat, relaxations and nudged elastic bands for an interstitial's hops, then single points of the smaller cell in MACE-MPA-0 (81 atoms, at least 21 paths, minima and saddles relaxed again with 321 atoms): 4.0 h on 16 vCPUs (AMD EPYC).", "The learned potential PET-OMat, finite-difference Hessian to precondition DFT's steps, 11 runs (81 atoms): 38 to 80 s each on 4 vCPUs, summing to 8.0 min.", "r²SCAN+U single point, 30 runs (81 atoms, 1 k-point, spin-polarised): 38 to 89 s each on 4 vCPUs, summing to 28 min.", "Together these used 66 vCPU-hours."]}}